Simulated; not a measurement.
{"series": "Guests at the coincidence interface of Rh(111) with N-terminated WC-type TaN(0001)", "what_changes": "the guest", "about": "These values are gathered from the members' own records, and the series may have further members that aren't given here. A pair of members is compared in the methods that have both. The methods disagree on it if two put it in opposite orders, each by more than any stated margin, and it's otherwise too close to tell if one is within that margin. Signs are counted likewise. A percentage is null where the mean size is within the margin. Agreement between methods doesn't show that they're right.", "quantities": [{"quantity": "segregation energy, in eV: the guest's lowest form at the interface less its lowest in the bulk, so negative where it's bound", "methods_and_checks": [{"for": ["H", "B", "C", "N", "O", "F", "Si", "P", "S", "Cl", "Ti", "Ni", "Cu", "Zn", "Mo", "Ru", "W"], "about": "r²SCAN relaxations, from a learned potential's search, with the other methods as single points on those structures, scaled to their own lattices. They're at 0 K, with one guest in a small periodic cell. In our tests on 6 cases at interfaces, twice the area moved the lowest segregation energy by 0.04 eV on average (8% of the mean size, and at most 0.11 eV), and the change in the work of separation by 0.07 eV on average (8% of the mean size, and at most 0.18 eV). Harder searches on other potentials found a form over 0.05 eV lower, in the bulk or at the interface, in none of 20 random cases, and on the faces in 4 of 20. None of those tests had a compound wire or SiO2. Too few measurements could be compared to pass or fail our segregation energies at interfaces. Against the only one, a loosely measured enthalpy at Al's interface with Al₂O₃, r²SCAN bound the guest too weakly, by 57% of the measured size."}, {"for": ["Mn", "Co"], "about": "r²SCAN relaxations, from a learned potential's search, with the other methods as single points on those structures, scaled to their own lattices. They're at 0 K, with one guest in a small periodic cell. In our tests on 6 cases at interfaces, twice the area moved the lowest segregation energy by 0.04 eV on average (8% of the mean size, and at most 0.11 eV), and the change in the work of separation by 0.07 eV on average (8% of the mean size, and at most 0.18 eV). Harder searches on other potentials found a form over 0.05 eV lower, in the bulk or at the interface, in none of 20 random cases, and on the faces in 4 of 20. None of those tests had a compound wire or SiO2. Too few measurements could be compared to pass or fail our segregation energies at interfaces. Against the only one, a loosely measured enthalpy at Al's interface with Al₂O₃, r²SCAN bound the guest too weakly, by 57% of the measured size."}], "members": [{"member": "H", "note": "In PBEsol, at the interface, there's no value. Another form or spin state lies over 0.05 eV below r²SCAN's lowest there, in that method.", "r²SCAN": -0.19, "RPBE": -0.25}, {"member": "B", "note": "In RPBE, at the interface, there's no value. Another form or spin state lies over 0.05 eV below r²SCAN's lowest there, in that method.", "r²SCAN": -0.24, "PBEsol": -0.28}, {"member": "C", "note": "In PBEsol, at the interface, there's no value. Another form or spin state lies over 0.05 eV below r²SCAN's lowest there, in that method.", "r²SCAN": -0.28, "RPBE": -0.37}, {"member": "N", "r²SCAN": -0.62, "PBEsol": -0.46, "RPBE": -0.74}, {"member": "O", "r²SCAN": -1.37, "PBEsol": -1.47, "RPBE": -1.5}, {"member": "F", "r²SCAN": -1.8, "PBEsol": -1.83, "RPBE": -1.8}, {"member": "Si", "r²SCAN": -0.28, "PBEsol": -0.39, "RPBE": -0.3}, {"member": "P", "r²SCAN": -0.93, "PBEsol": -0.61, "RPBE": -1.09}, {"member": "S", "r²SCAN": -1.3, "PBEsol": -1.25, "RPBE": -1.36}, {"member": "Cl", "r²SCAN": -1.62, "PBEsol": -1.57, "RPBE": -1.61}, {"member": "Ti", "r²SCAN": -1.19, "PBEsol": -1.29, "RPBE": -1.09}, {"member": "Mn", "r²SCAN": -0.69, "PBEsol": -0.53, "RPBE": -0.53}, {"member": "Co", "r²SCAN": -0.41, "PBEsol": -0.35, "RPBE": -0.3}, {"member": "Ni", "r²SCAN": -0.44, "PBEsol": -0.43, "RPBE": -0.39}, {"member": "Cu", "r²SCAN": -0.55, "PBEsol": -0.56, "RPBE": -0.53}, {"member": "Zn", "r²SCAN": -0.45, "PBEsol": -0.48, "RPBE": -0.46}, {"member": "Mo", "r²SCAN": -0.32, "PBEsol": -0.44, "RPBE": -0.24}, {"member": "Ru", "r²SCAN": -0.11, "PBEsol": -0.1, "RPBE": -0.09}, {"member": "W", "r²SCAN": -0.3, "PBEsol": -0.29, "RPBE": -0.27}], "agreement": {"margin": 0.05, "RPBE against r²SCAN": {"on_each_member's_sign": {"agree": 18, "disagree": 0}, "on_each_pair's_order": {"agree": 133, "disagree": 2, "too_close_to_tell": 18}, "mean_difference": -0.00389, "mean_absolute_difference_as_percent_of_the_mean_size": 9.6, "mean_absolute_difference_in_changes_between_members_as_percent_of_their_mean_size": 17.5}, "PBEsol against r²SCAN": {"on_each_member's_sign": {"agree": 17, "disagree": 0}, "on_each_pair's_order": {"agree": 115, "disagree": 2, "too_close_to_tell": 19}, "mean_difference": 0.0171, "mean_absolute_difference_as_percent_of_the_mean_size": 10.9, "mean_absolute_difference_in_changes_between_members_as_percent_of_their_mean_size": 20.9}}}, {"quantity": "change in the ideal work of separation, in eV for each guest, when the interface is parted into two free faces, with the guest on the face of the wire", "methods_and_checks": [{"for": ["H", "B", "C", "N", "O", "F", "Si", "P", "S", "Cl", "Ti", "Ni", "Cu", "Zn", "Mo", "Ru", "W"], "about": "r²SCAN relaxations, from a learned potential's search, with the other methods as single points on those structures, scaled to their own lattices. They're at 0 K, with one guest in a small periodic cell. In our tests on 6 cases at interfaces, twice the area moved the lowest segregation energy by 0.04 eV on average (8% of the mean size, and at most 0.11 eV), and the change in the work of separation by 0.07 eV on average (8% of the mean size, and at most 0.18 eV). Harder searches on other potentials found a form over 0.05 eV lower, in the bulk or at the interface, in none of 20 random cases, and on the faces in 4 of 20. None of those tests had a compound wire or SiO2. This sort missed its lab check, of the sign of a guest's effect on adhesion. With the guest in the lowest form that counted on either face, r²SCAN (in some cases r²SCAN+rVV10) had the right sign in 12 of 13 cases where it lowers a measured adhesion, and in 6 of 11 where it raises one (3 of 11 before we found values on oxides' faces unsound, and stopped counting them). With the guest kept on the wire's face those were 9 of 13 and 9 of 11. Most of the measurements are loose, and a bare face can be far more reactive than a real one."}, {"for": ["Mn", "Co"], "about": "r²SCAN relaxations, from a learned potential's search, with the other methods as single points on those structures, scaled to their own lattices. They're at 0 K, with one guest in a small periodic cell. In our tests on 6 cases at interfaces, twice the area moved the lowest segregation energy by 0.04 eV on average (8% of the mean size, and at most 0.11 eV), and the change in the work of separation by 0.07 eV on average (8% of the mean size, and at most 0.18 eV). Harder searches on other potentials found a form over 0.05 eV lower, in the bulk or at the interface, in none of 20 random cases, and on the faces in 4 of 20. None of those tests had a compound wire or SiO2. This sort missed its lab check, of the sign of a guest's effect on adhesion. With the guest in the lowest form that counted on either face, r²SCAN (in some cases r²SCAN+rVV10) had the right sign in 12 of 13 cases where it lowers a measured adhesion, and in 6 of 11 where it raises one (3 of 11 before we found values on oxides' faces unsound, and stopped counting them). With the guest kept on the wire's face those were 9 of 13 and 9 of 11. Most of the measurements are loose, and a bare face can be far more reactive than a real one."}], "members": [{"member": "H", "note": "In PBEsol, at the interface, there's no value. Another form or spin state lies over 0.05 eV below r²SCAN's lowest there, in that method. In r²SCAN, on the faces, the cell without the guest is magnetic, which may be an artefact. So its faces are metastable, and the value of a guest that disturbs them is unsure by up to about 0.6 eV.", "r²SCAN": -0.68, "RPBE": -0.51}, {"member": "B", "note": "In RPBE, at the interface, there's no value. Another form or spin state lies over 0.05 eV below r²SCAN's lowest there, in that method. In r²SCAN, on the faces, the cell without the guest is magnetic, which may be an artefact. So its faces are metastable, and the value of a guest that disturbs them is unsure by up to about 0.6 eV.", "r²SCAN": -0.08, "PBEsol": -0.04}, {"member": "C", "note": "In PBEsol, at the interface, there's no value. Another form or spin state lies over 0.05 eV below r²SCAN's lowest there, in that method. In r²SCAN, on the faces, the cell without the guest is magnetic, which may be an artefact. So its faces are metastable, and the value of a guest that disturbs them is unsure by up to about 0.6 eV.", "r²SCAN": -0.51, "RPBE": -0.29}, {"member": "N", "note": "In r²SCAN, on the faces, the cell without the guest is magnetic, which may be an artefact. So its faces are metastable, and the value of a guest that disturbs them is unsure by up to about 0.6 eV.", "r²SCAN": -1.62, "PBEsol": -1.78, "RPBE": -1.46}, {"member": "O", "note": "Relaxed again without the guest, the host of the form on the TaN ends in another form, 0.66 eV below the clean parted cell in r²SCAN. The guest's energies there count from that host. If it takes that form only once the guest has gone, they're too high by as much. In r²SCAN, on the faces, the cell without the guest is magnetic, which may be an artefact. So its faces are metastable, and the value of a guest that disturbs them is unsure by up to about 0.6 eV.", "r²SCAN": -1.87, "PBEsol": -2.11, "RPBE": -1.76}, {"member": "F", "note": "Relaxed again without the guest, the host of the form on the TaN ends in another form, 0.66 eV below the clean parted cell in r²SCAN. The guest's energies there count from that host. If it takes that form only once the guest has gone, they're too high by as much. In r²SCAN, on the faces, the cell without the guest is magnetic, which may be an artefact. So its faces are metastable, and the value of a guest that disturbs them is unsure by up to about 0.6 eV.", "r²SCAN": -1.93, "PBEsol": -2.14, "RPBE": -1.81}, {"member": "Si", "note": "In r²SCAN, on the faces, the cell without the guest is magnetic, which may be an artefact. So its faces are metastable, and the value of a guest that disturbs them is unsure by up to about 0.6 eV.", "r²SCAN": -0.32, "PBEsol": -0.25, "RPBE": -0.24}, {"member": "P", "note": "In r²SCAN, on the faces, the cell without the guest is magnetic, which may be an artefact. So its faces are metastable, and the value of a guest that disturbs them is unsure by up to about 0.6 eV.", "r²SCAN": -0.96, "PBEsol": -1.11, "RPBE": -0.71}, {"member": "S", "note": "Relaxed again without the guest, the host of the form on the TaN ends in another form, 0.66 eV below the clean parted cell in r²SCAN. The guest's energies there count from that host. If it takes that form only once the guest has gone, they're too high by as much. In r²SCAN, on the faces, the cell without the guest is magnetic, which may be an artefact. So its faces are metastable, and the value of a guest that disturbs them is unsure by up to about 0.6 eV.", "r²SCAN": -2.21, "PBEsol": -2.22, "RPBE": -1.97}, {"member": "Cl", "note": "Relaxed again without the guest, the host of the form on the TaN ends in another form, 0.66 eV below the clean parted cell in r²SCAN. The guest's energies there count from that host. If it takes that form only once the guest has gone, they're too high by as much. In r²SCAN, on the faces, the cell without the guest is magnetic, which may be an artefact. So its faces are metastable, and the value of a guest that disturbs them is unsure by up to about 0.6 eV.", "r²SCAN": -3.38, "PBEsol": -3.34, "RPBE": -3.13}, {"member": "Ti", "note": "In r²SCAN, on the faces, the cell without the guest is magnetic, which may be an artefact. So its faces are metastable, and the value of a guest that disturbs them is unsure by up to about 0.6 eV.", "r²SCAN": 0.89, "PBEsol": 1.02, "RPBE": 0.82}, {"member": "Mn", "note": "In r²SCAN, on the faces, the cell without the guest is magnetic, which may be an artefact. So its faces are metastable, and the value of a guest that disturbs them is unsure by up to about 0.6 eV.", "r²SCAN": 0.41, "PBEsol": 0.54, "RPBE": 0.46}, {"member": "Co", "note": "In r²SCAN, on the faces, the cell without the guest is magnetic, which may be an artefact. So its faces are metastable, and the value of a guest that disturbs them is unsure by up to about 0.6 eV.", "r²SCAN": 0.17, "PBEsol": 0.19, "RPBE": 0.12}, {"member": "Ni", "note": "In r²SCAN, on the faces, the cell without the guest is magnetic, which may be an artefact. So its faces are metastable, and the value of a guest that disturbs them is unsure by up to about 0.6 eV.", "r²SCAN": 0.23, "PBEsol": 0.35, "RPBE": 0.3}, {"member": "Cu", "note": "In r²SCAN, on the faces, the cell without the guest is magnetic, which may be an artefact. So its faces are metastable, and the value of a guest that disturbs them is unsure by up to about 0.6 eV.", "r²SCAN": 0.17, "PBEsol": 0.12, "RPBE": 0.13}, {"member": "Zn", "note": "In r²SCAN, on the faces, the cell without the guest is magnetic, which may be an artefact. So its faces are metastable, and the value of a guest that disturbs them is unsure by up to about 0.6 eV.", "r²SCAN": -0.13, "PBEsol": -0.19, "RPBE": -0.12}, {"member": "Mo", "note": "In r²SCAN, on the faces, the cell without the guest is magnetic, which may be an artefact. So its faces are metastable, and the value of a guest that disturbs them is unsure by up to about 0.6 eV.", "r²SCAN": 0.03, "PBEsol": 0.18, "RPBE": -0.02}, {"member": "Ru", "note": "In r²SCAN, on the faces, the cell without the guest is magnetic, which may be an artefact. So its faces are metastable, and the value of a guest that disturbs them is unsure by up to about 0.6 eV.", "r²SCAN": 0.0, "PBEsol": 0.0, "RPBE": -0.01}, {"member": "W", "note": "In r²SCAN, on the faces, the cell without the guest is magnetic, which may be an artefact. In r²SCAN, on the faces, the final single point has forces of up to 0.37 eV/Å, so the form may lie somewhat lower. So its faces are metastable, and the value of a guest that disturbs them is unsure by up to about 0.6 eV.", "r²SCAN": -0.01, "PBEsol": 0.0, "RPBE": -0.02}], "agreement": {"margin": 0.05, "RPBE against r²SCAN": {"on_each_member's_sign": {"agree": 15, "disagree": 0, "too_close_to_tell": 3}, "on_each_pair's_order": {"agree": 147, "disagree": 0, "too_close_to_tell": 6}, "mean_difference": 0.0833, "mean_absolute_difference_as_percent_of_the_mean_size": 12.6, "mean_absolute_difference_in_changes_between_members_as_percent_of_their_mean_size": 10.6}, "PBEsol against r²SCAN": {"on_each_member's_sign": {"agree": 13, "disagree": 0, "too_close_to_tell": 4}, "on_each_pair's_order": {"agree": 126, "disagree": 1, "too_close_to_tell": 9}, "mean_difference": -0.01, "mean_absolute_difference_as_percent_of_the_mean_size": 11.0, "mean_absolute_difference_in_changes_between_members_as_percent_of_their_mean_size": 11.0}}}, {"quantity": "change in the ideal work of separation, in eV for each guest, when the interface is parted into two free faces, with the guest on the face of the other material", "methods_and_checks": [{"for": ["H", "B", "C", "N", "O", "F", "Si", "P", "S", "Cl", "Ti", "Ni", "Cu", "Zn", "Mo", "Ru", "W"], "about": "r²SCAN relaxations, from a learned potential's search, with the other methods as single points on those structures, scaled to their own lattices. They're at 0 K, with one guest in a small periodic cell. In our tests on 6 cases at interfaces, twice the area moved the lowest segregation energy by 0.04 eV on average (8% of the mean size, and at most 0.11 eV), and the change in the work of separation by 0.07 eV on average (8% of the mean size, and at most 0.18 eV). Harder searches on other potentials found a form over 0.05 eV lower, in the bulk or at the interface, in none of 20 random cases, and on the faces in 4 of 20. None of those tests had a compound wire or SiO2. This sort missed its lab check, of the sign of a guest's effect on adhesion. With the guest in the lowest form that counted on either face, r²SCAN (in some cases r²SCAN+rVV10) had the right sign in 12 of 13 cases where it lowers a measured adhesion, and in 6 of 11 where it raises one (3 of 11 before we found values on oxides' faces unsound, and stopped counting them). With the guest kept on the wire's face those were 9 of 13 and 9 of 11. Most of the measurements are loose, and a bare face can be far more reactive than a real one."}, {"for": ["Mn", "Co"], "about": "r²SCAN relaxations, from a learned potential's search, with the other methods as single points on those structures, scaled to their own lattices. They're at 0 K, with one guest in a small periodic cell. In our tests on 6 cases at interfaces, twice the area moved the lowest segregation energy by 0.04 eV on average (8% of the mean size, and at most 0.11 eV), and the change in the work of separation by 0.07 eV on average (8% of the mean size, and at most 0.18 eV). Harder searches on other potentials found a form over 0.05 eV lower, in the bulk or at the interface, in none of 20 random cases, and on the faces in 4 of 20. None of those tests had a compound wire or SiO2. This sort missed its lab check, of the sign of a guest's effect on adhesion. With the guest in the lowest form that counted on either face, r²SCAN (in some cases r²SCAN+rVV10) had the right sign in 12 of 13 cases where it lowers a measured adhesion, and in 6 of 11 where it raises one (3 of 11 before we found values on oxides' faces unsound, and stopped counting them). With the guest kept on the wire's face those were 9 of 13 and 9 of 11. Most of the measurements are loose, and a bare face can be far more reactive than a real one."}], "members": [{"member": "H", "note": "In PBEsol, at the interface, there's no value. Another form or spin state lies over 0.05 eV below r²SCAN's lowest there, in that method. In r²SCAN, on the faces, the cell without the guest is magnetic, which may be an artefact. So its faces are metastable, and the value of a guest that disturbs them is unsure by up to about 0.6 eV.", "r²SCAN": -1.32, "RPBE": -1.11}, {"member": "B", "note": "In RPBE, at the interface, there's no value. Another form or spin state lies over 0.05 eV below r²SCAN's lowest there, in that method. In r²SCAN, on the faces, the cell without the guest is magnetic, which may be an artefact. So its faces are metastable, and the value of a guest that disturbs them is unsure by up to about 0.6 eV.", "r²SCAN": -0.97, "PBEsol": -1.08}, {"member": "C", "note": "In PBEsol, at the interface, there's no value. Another form or spin state lies over 0.05 eV below r²SCAN's lowest there, in that method. In r²SCAN, on the faces, the cell without the guest is magnetic, which may be an artefact. So its faces are metastable, and the value of a guest that disturbs them is unsure by up to about 0.6 eV.", "r²SCAN": 0.55, "RPBE": 0.91}, {"member": "N", "note": "In r²SCAN, on the faces, the cell without the guest is magnetic, which may be an artefact. So its faces are metastable, and the value of a guest that disturbs them is unsure by up to about 0.6 eV.", "r²SCAN": -0.06, "PBEsol": -0.01, "RPBE": -0.17}, {"member": "O", "note": "Relaxed again without the guest, the host of the form on the TaN ends in another form, 0.66 eV below the clean parted cell in r²SCAN. The guest's energies there count from that host. If it takes that form only once the guest has gone, they're too high by as much. In r²SCAN, on the faces, the cell without the guest is magnetic, which may be an artefact. So its faces are metastable, and the value of a guest that disturbs them is unsure by up to about 0.6 eV.", "r²SCAN": -3.22, "PBEsol": -3.22, "RPBE": -3.41}, {"member": "F", "note": "Relaxed again without the guest, the host of the form on the TaN ends in another form, 0.66 eV below the clean parted cell in r²SCAN. The guest's energies there count from that host. If it takes that form only once the guest has gone, they're too high by as much. In r²SCAN, on the faces, the cell without the guest is magnetic, which may be an artefact. So its faces are metastable, and the value of a guest that disturbs them is unsure by up to about 0.6 eV.", "r²SCAN": -4.82, "PBEsol": -4.97, "RPBE": -4.82}, {"member": "Si", "note": "In r²SCAN, on the faces, the cell without the guest is magnetic, which may be an artefact. So its faces are metastable, and the value of a guest that disturbs them is unsure by up to about 0.6 eV.", "r²SCAN": 0.14, "PBEsol": 0.21, "RPBE": 0.41}, {"member": "P", "note": "In r²SCAN, on the faces, the cell without the guest is magnetic, which may be an artefact. So its faces are metastable, and the value of a guest that disturbs them is unsure by up to about 0.6 eV.", "r²SCAN": 0.08, "PBEsol": -0.27, "RPBE": 0.49}, {"member": "S", "note": "Relaxed again without the guest, the host of the form on the TaN ends in another form, 0.66 eV below the clean parted cell in r²SCAN. The guest's energies there count from that host. If it takes that form only once the guest has gone, they're too high by as much. In r²SCAN, on the faces, the cell without the guest is magnetic, which may be an artefact. So its faces are metastable, and the value of a guest that disturbs them is unsure by up to about 0.6 eV.", "r²SCAN": -1.07, "PBEsol": -0.76, "RPBE": -1.19}, {"member": "Cl", "note": "Relaxed again without the guest, the host of the form on the TaN ends in another form, 0.66 eV below the clean parted cell in r²SCAN. The guest's energies there count from that host. If it takes that form only once the guest has gone, they're too high by as much. In r²SCAN, on the faces, the cell without the guest is magnetic, which may be an artefact. So its faces are metastable, and the value of a guest that disturbs them is unsure by up to about 0.6 eV.", "r²SCAN": -4.83, "PBEsol": -4.54, "RPBE": -4.79}, {"member": "Ti", "note": "In r²SCAN, on the faces, the cell without the guest is magnetic, which may be an artefact. So its faces are metastable, and the value of a guest that disturbs them is unsure by up to about 0.6 eV.", "r²SCAN": -0.25, "PBEsol": -0.24, "RPBE": 0.01}, {"member": "Mn", "note": "In r²SCAN, on the faces, the cell without the guest is magnetic, which may be an artefact. So its faces are metastable, and the value of a guest that disturbs them is unsure by up to about 0.6 eV.", "r²SCAN": 0.04, "PBEsol": -0.02, "RPBE": 0.26}, {"member": "Co", "note": "In r²SCAN, on the faces, the cell without the guest is magnetic, which may be an artefact. So its faces are metastable, and the value of a guest that disturbs them is unsure by up to about 0.6 eV.", "r²SCAN": 0.15, "PBEsol": 0.14, "RPBE": 0.36}, {"member": "Ni", "note": "In r²SCAN, on the faces, the cell without the guest is magnetic, which may be an artefact. So its faces are metastable, and the value of a guest that disturbs them is unsure by up to about 0.6 eV.", "r²SCAN": 0.36, "PBEsol": 0.2, "RPBE": 0.38}, {"member": "Cu", "note": "In r²SCAN, on the faces, the cell without the guest is magnetic, which may be an artefact. So its faces are metastable, and the value of a guest that disturbs them is unsure by up to about 0.6 eV.", "r²SCAN": 0.76, "PBEsol": 0.65, "RPBE": 0.83}, {"member": "Zn", "note": "In r²SCAN, on the faces, the cell without the guest is magnetic, which may be an artefact. So its faces are metastable, and the value of a guest that disturbs them is unsure by up to about 0.6 eV.", "r²SCAN": 0.88, "PBEsol": 0.82, "RPBE": 1.02}, {"member": "Mo", "note": "In r²SCAN, on the faces, the cell without the guest is magnetic, which may be an artefact. So its faces are metastable, and the value of a guest that disturbs them is unsure by up to about 0.6 eV.", "r²SCAN": 0.5, "PBEsol": 0.52, "RPBE": 0.53}, {"member": "Ru", "note": "In r²SCAN, on the faces, the cell without the guest is magnetic, which may be an artefact. So its faces are metastable, and the value of a guest that disturbs them is unsure by up to about 0.6 eV.", "r²SCAN": 1.01, "PBEsol": 1.03, "RPBE": 1.1}, {"member": "W", "note": "In r²SCAN, on the faces, the cell without the guest is magnetic, which may be an artefact. In r²SCAN, on the faces, the final single point has forces of up to 0.37 eV/Å, so the form may lie somewhat lower. So its faces are metastable, and the value of a guest that disturbs them is unsure by up to about 0.6 eV.", "r²SCAN": 1.17, "PBEsol": 1.08, "RPBE": 1.27}], "agreement": {"margin": 0.05, "RPBE against r²SCAN": {"on_each_member's_sign": {"agree": 16, "disagree": 0, "too_close_to_tell": 2}, "on_each_pair's_order": {"agree": 140, "disagree": 6, "too_close_to_tell": 7}, "mean_difference": 0.112, "mean_absolute_difference_as_percent_of_the_mean_size": 13.4, "mean_absolute_difference_in_changes_between_members_as_percent_of_their_mean_size": 10.2}, "PBEsol against r²SCAN": {"on_each_member's_sign": {"agree": 14, "disagree": 1, "too_close_to_tell": 2}, "on_each_pair's_order": {"agree": 127, "disagree": 2, "too_close_to_tell": 7}, "mean_difference": -0.0194, "mean_absolute_difference_as_percent_of_the_mean_size": 9.2, "mean_absolute_difference_in_changes_between_members_as_percent_of_their_mean_size": 8.9}}}]}